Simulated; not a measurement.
{"title": "First ligand exchange, on β-Si₃N₄(0001) with 6.0 NH₂ and 6.0 NH per nm²: TiBr₄ binds at N–H and loses Br as HBr", "sort": "first ligand exchange", "process": "Steps of this sort occur in a precursor's half-cycle of atomic layer deposition. These molecules and this surface are one of many combinations that were calculated for comparison, and need not be a working process.", "equation": "N–H* + TiBr₄ → N–TiBr₃* + HBr", "notation": "A star marks what is bound to the surface.", "surface": "β-Si₃N₄(0001) with 6.0 NH₂ and 6.0 NH per nm²", "molecules": ["TiBr₄, titanium tetrabromide", "HBr, hydrogen bromide"], "series": [{"series": "on several surfaces: TiBr₄ binds at X–H and loses Br as HBr", "what_changes": "the surface", "here": "β-Si₃N₄(0001) with 6.0 NH₂ and 6.0 NH per nm²"}, {"series": "on β-Si₃N₄(0001) with 6.0 NH₂ and 6.0 NH per nm²: MBr₄ binds at N–H and loses Br as HBr", "what_changes": "the central atom M", "here": "Ti"}, {"series": "on β-Si₃N₄(0001) with 6.0 NH₂ and 6.0 NH per nm²: TiL₄ binds at N–H and loses L as HL", "what_changes": "the ligand L", "here": "Br"}], "method": {"slab": "The slab was cut from the bulk crystal, with five atomic planes. Its lowest layers are held at the bulk's places, and their cut bonds are capped with H. Its top was annealed with the learned potential PET-MAD-S 1.6, and r²SCAN+rVV10 then chose among several forms. The cell has r²SCAN+rVV10's own lattice constants. The crystal's own narrow channels run straight through the slab, to its held back. For this record DFT relaxed all but the 60 held atoms of the slab's 159 (Si₄₅N₆₉H₄₅), in a periodic cell of 13.16 by 13.16 Å at 120° (1.50 nm²) that is 25 Å high. Any DFT that went into making the slab beforehand, as for its lattice constants, was done in our DFT code, another plane-wave PAW code.", "dft": "Plane-wave PAW DFT in VASP 6.6.1, with a cutoff of 500 eV, the Γ point alone, Gaussian smearing of 0.01 eV and a dipole correction. Each gas is one molecule in a box, at the same cutoff. The PAW datasets are VASP's Br_GW, H_GW, N_GW_new, Si and Ti_sv_GW, whose projectors are applied in real space on slabs. Structures were converged on r²SCAN+rVV10's own forces, to 0.03 eV/Å unless a doubt says otherwise, by our optimiser, in which a learned potential only chooses the next point. Each energy is then a single point from a fresh start, with its total moment held at a whole number. Where a closed shell on a slab had orbitals that polarise easily, or a narrow gap, a start with opposed moments was tried too, and a triplet if that won, if the gap was narrow or, in r²SCAN+rVV10, if one atom had filled and empty levels close together. A molecule with a small gap was tried at other total moments. Other methods began from r²SCAN+rVV10's moments, and on a slab kept an open shell's total. The lowest state is given, and that search can miss a lower one. The values in HSE06-D3(BJ), rev-vdW-DF2 and RPBE are such single points on r²SCAN+rVV10's structures, and not those methods' own minima or saddles. RPBE has no dispersion term, so can put a state that dispersion binds, as it does a large adsorbed molecule, far too high. Short launches in RPBE start each run, seed its spins, and print the charges of r²SCAN+rVV10's orbitals, which they then hold still. Their energies and forces, of which VASP can warn, aren't used.", "search": "Paths were searched with the potential PET-MAD (PET-MAD-S 1.6, learned from r²SCAN without spin), with D3(BJ) added. From 26 choices of reacting atoms it relaxed 291 poses with the bonds half made, tried to climb from 41 of them to saddles, and drove the bonds from 20 other starts, and found 46 paths, repeats included. The choices were of these sorts: at an NH₂ bonded to one Si, with that group's own hydrogen; at an NH₂ bonded to one Si, with the proton brought to an NH bonded to two Si; at an NH₂ bonded to one Si, with the proton brought to an NH₂ bonded to one Si; at an NH bonded to two Si, with that group's own hydrogen; at an NH bonded to two Si, with the proton brought to an NH₂ bonded to one Si; at an NH bonded to two Si, with the proton brought to an NH bonded to two Si; at an NH bonded to two Si, with that group's own hydrogen, from a start that also touches an NH₂ bonded to one Si; at an NH₂ bonded to one Si, with that group's own hydrogen, from a start that also touches an NH bonded to two Si; and 1 more. A second learned potential made 166 further searches for saddles and relaxed 200 poses of the adsorbed gas. The path that is given began as the second potential's proposal. 10 of the lowest paths were then tried in DFT. The record gives one that runs downhill from the gas if there is one, and otherwise the lowest, preferring those without side reactions. Each saddle has a negative curvature in DFT, and was followed down on both sides. A lower path, or another reaction altogether, may exist. Any barrier between the gas and the path's start wasn't searched for in DFT.", "clusters": "A value “on a cluster” is the slab's in HSE06-D3(BJ), plus the named method's less HSE06-D3(BJ)'s on H15Br4N5Si4Ti, which is cut from each structure around the reacting atoms, with H on its 10 cut bonds. A gas is its own cluster. Those runs are PySCF's, all-electron and scalar-relativistic (X2C), with density fitting and no counterpoise correction. The functionals are in x2c-TZVPPall with added diffuse functions, and the VV10 and rVV10 terms are evaluated on densities that were converged without them. Whatever the cluster leaves out, such as most of a molecule's binding by dispersion, stays the hybrid's. As a test of the cut, the change from r²SCAN+rVV10 to HSE06-D3(BJ) in the barrier differs by 0.01 eV between cluster and slab, or 1% of that value. In six other cases, ωB97M-V's values on a cluster lay a mean 0.07 eV (6%) from its values on the whole slab in our DFT code, mostly binding more, and 0.19 eV (25%) for one adsorption.", "zero_point_terms": "They are harmonic, from the vibrations of 13 atoms at and around the reacting bonds, with all the others held. Each is for r²SCAN+rVV10's own states, and needn't suit a method whose value is between others. DFT's are from central differences of 0.03 Å, which soften the turning of an X–H, so that a free H₂'s or HF's reads up to about 200i cm⁻¹. "}, "known_errors": ["This sort of step missed our check against measurements. Against 4 measured apparent activation energies, of silanes with silica's OH and of water with Al–CH₃, with zero-point terms added, r²SCAN+rVV10 was off by 0.27 eV on average (31% of their mean size), and too low in 2. On the same structures the error was 0.26 eV (30%) in HSE06-D3(BJ), 0.28 eV (33%) in rev-vdW-DF2, 0.48 eV (56%) in RPBE. Of 5 differences over 0.3 eV between those cases, r²SCAN+rVV10 had the right sign in 3, and was off by 0.45 eV (55%) on average. One reference was measured in supercritical CO₂, and one is our slope through two measured rates. No barrier of a metal precursor, or on a nitride, was checked. As a rough test of energies, one molecule's ligand exchanges in r²SCAN+rVV10 released this share of a whole cycle's measured heat, which includes the film's condensation: 72% for Al₂O₃. These checks, and any counts of repeated searches, are from calculations in our DFT code, another code. On our DFT code's structures for 81 cases, VASP's barriers and energies differed from that code's by a mean 0.016 eV in r²SCAN+rVV10 (1.4% of their mean size), by 0.009 eV or less in HSE06-D3(BJ) and RPBE (under 1%), and by 0.031 eV in rev-vdW-DF2 (3%). In the 38 quickest of 64 cases that were repeated whole, r²SCAN+rVV10's values differed by a median 0.013 eV (1%). But three of those searches ended with another path or site, and had values up to fourfold, or 1.5 eV, apart.", "In 97 random steps of this kind, searched with one potential, a second search with twice the tries found a path more than 0.1 eV lower, or one with no barrier, in 16, where barriers averaged 0.9 eV. Three slower ones hadn't ended, and neither search can find a mechanism that wasn't among its routes.", "In our DFT code, a finer k-mesh moved barriers and reaction energies by under 0.01 eV on average (under 1%), and by 0.17 eV at most.", "Energies are electronic ones, extrapolated to no smearing, with no zero-point, thermal or entropy terms and no spin–orbit coupling. They hold for this slab and coverage, and the slab's size wasn't varied for this case."], "doubts": ["Some of these results are doubtful; see the notes after them."], "reacting_bonds": {"site_and_mechanism": "at an NH₂ bonded to one Si, with the proton brought to an NH bonded to two Si (as the search began, since a pair that it drew together doesn't meet on the path)", "bonds_to_form": ["Ti160–N134"], "bonds_to_break": ["N134–H137", "Ti160–Br162"], "pairs_that_the_search_drew_together": ["H137–Br162", "H137–N104"]}, "outcome": "Two saddles were found on the path. The path's largest rise is from intermediate 1 to the products apart.", "values": [{"quantity": "barrier", "definition": "The energy of saddle 2 less that of intermediate 1. It's the path's largest rise from a minimum to a later saddle. In RPBE, another of the path's saddles or minima gives a larger value, which is the one given.", "eV": {"r²SCAN+rVV10": 0.89, "HSE06-D3(BJ)": 0.94, "rev-vdW-DF2": 0.81, "RPBE": 0.79, "ωB97M-V on a cluster": 0.99}, "agreement": "The slab's 3 methods with dispersion span 0.13 eV, or 15% of r²SCAN+rVV10's value.", "zero_point_term_to_add_eV": {"r²SCAN+rVV10": 0.0}}, {"quantity": "saddle's energy from the gas", "definition": "The energy of saddle 2 less that of the reactants apart. It's negative where the saddle lies below the gas's level.", "eV": {"r²SCAN+rVV10": -0.06, "HSE06-D3(BJ)": -0.38, "rev-vdW-DF2": 0.05, "RPBE": 1.28, "ωB97M-V on a cluster": -0.19}, "agreement": "The slab's 3 methods with dispersion disagree on the sign, and span 0.43 eV. RPBE, without dispersion, has the opposite sign to r²SCAN+rVV10.", "zero_point_term_to_add_eV": {"r²SCAN+rVV10": 0.01}}, {"quantity": "reverse barrier", "definition": "The energy of saddle 1 less that of intermediate 1. It's the largest such rise on the way back from the path's end.", "eV": {"r²SCAN+rVV10": 0.24, "HSE06-D3(BJ)": 0.27, "rev-vdW-DF2": 0.18, "RPBE": 0.19, "ωB97M-V on a cluster": 0.38}, "agreement": "The slab's 3 methods with dispersion span 0.09 eV, or 38% of r²SCAN+rVV10's value.", "zero_point_term_to_add_eV": {"r²SCAN+rVV10": -0.11}}, {"quantity": "largest rise", "definition": "Each method's own largest rise from one state to a later one, between the reactants and the products, among the states that it calculated. In r²SCAN+rVV10 it's from intermediate 1 to the products apart.", "eV": {"r²SCAN+rVV10": 0.93, "HSE06-D3(BJ)": 1.0, "rev-vdW-DF2": 0.81, "RPBE": 1.28, "ωB97M-V on a cluster": 0.99}, "agreement": "The slab's 3 methods with dispersion span 0.19 eV, or 20% of r²SCAN+rVV10's value.", "zero_point_term_to_add_eV": {"r²SCAN+rVV10": -0.2}}, {"quantity": "adsorption energy", "definition": "The energy of the path's start less that of the reactants apart. It's negative where the gas binds, before it reacts. Places near the reacting sites were searched, and DFT also began from the lowest pose of a separate search over the whole face.", "eV": {"r²SCAN+rVV10": -0.89, "HSE06-D3(BJ)": -1.24, "rev-vdW-DF2": -0.76, "RPBE": 0.49, "ωB97M-V on a cluster": -1.07}, "agreement": "The slab's 3 methods with dispersion agree on the sign, and span 0.48 eV, or 54% of r²SCAN+rVV10's value. RPBE, without dispersion, has the opposite sign to r²SCAN+rVV10.", "zero_point_term_to_add_eV": {"r²SCAN+rVV10": 0.03}}, {"quantity": "reaction energy", "definition": "The energy of the products apart less that of the reactants apart. It's negative where the step releases energy. The surface after was relaxed from this path's end, and may not be in its lowest form.", "eV": {"r²SCAN+rVV10": -0.02, "HSE06-D3(BJ)": -0.32, "rev-vdW-DF2": 0.02, "RPBE": 0.74, "ωB97M-V on a cluster": -0.27}, "agreement": "The slab's 3 methods with dispersion lie on both sides of zero, and span 0.34 eV.", "zero_point_term_to_add_eV": {"r²SCAN+rVV10": -0.18}}, {"quantity": "reaction energy before anything leaves", "definition": "The energy of the path's end less that of the reactants apart. At the path's end the acid is a salt, with its proton on N104, 4.9 Å from the halide.", "eV": {"r²SCAN+rVV10": -0.19, "HSE06-D3(BJ)": -0.53, "rev-vdW-DF2": -0.08, "RPBE": 1.13, "ωB97M-V on a cluster": -0.35}, "agreement": "The slab's 3 methods with dispersion agree on the sign, and span 0.45 eV, or 237% of r²SCAN+rVV10's value. RPBE, without dispersion, has the opposite sign to r²SCAN+rVV10.", "zero_point_term_to_add_eV": {"r²SCAN+rVV10": 0.01}}, {"quantity": "desorption energy of what leaves", "definition": "The energy of the products apart less that of the path's end. It includes the surface's relaxation afterwards, and no barrier to it was searched for. At the path's end the acid is a salt, with its proton on N104, 4.9 Å from the halide.", "eV": {"HSE06-D3(BJ)": 0.21, "rev-vdW-DF2": 0.11, "RPBE": -0.39, "ωB97M-V on a cluster": 0.08}, "zero_point_term_to_add_eV": {"r²SCAN+rVV10": -0.19}}], "rate_constants": {"about": "log₁₀ of rates in s⁻¹ over one saddle at one site, by harmonic transition-state theory. Each takes its method's energies, and r²SCAN+rVV10's quantum vibrations of the atoms that the zero-point terms cover, with those under 50 cm⁻¹ raised to that. The spread is that of the methods with dispersion. It isn't the whole error, since tunnelling, other paths, anharmonic motion and the other atoms' entropy are left out. None is given where a barrier is too low for the theory, or from a molecule that the method binds by under 3kT. They haven't been checked against measurements, and aren't rates of growth or etching.", "tables": [{"of": "From the gas over saddle 2. It's for a free site and an ideal gas at 1 Torr, and holds while adsorbed molecules mostly desorb again. None is given where they would mostly fill the site.", "rates": [{"celsius": 100, "log10_per_second": {"r²SCAN+rVV10": -0.2, "HSE06-D3(BJ)": null, "rev-vdW-DF2": -1.6, "RPBE": -18.3, "ωB97M-V on a cluster": null}}, {"celsius": 200, "log10_per_second": {"r²SCAN+rVV10": -0.2, "HSE06-D3(BJ)": null, "rev-vdW-DF2": -1.3, "RPBE": -14.5, "ωB97M-V on a cluster": 1.2}}, {"celsius": 300, "log10_per_second": {"r²SCAN+rVV10": -0.2, "HSE06-D3(BJ)": 2.6, "rev-vdW-DF2": -1.1, "RPBE": -12.0, "ωB97M-V on a cluster": 1.0}, "spread_in_decades": 3.7}, {"celsius": 400, "log10_per_second": {"r²SCAN+rVV10": -0.2, "HSE06-D3(BJ)": 2.2, "rev-vdW-DF2": -1.0, "RPBE": -10.2, "ωB97M-V on a cluster": 0.8}, "spread_in_decades": 3.2}]}, {"of": "From intermediate 1 over saddle 2. In RPBE another saddle or minimum gives a larger rise, so there the step is probably slower.", "rates": [{"celsius": 100, "log10_per_second": {"r²SCAN+rVV10": 0.7, "HSE06-D3(BJ)": -0.1, "rev-vdW-DF2": 1.8, "RPBE": null, "ωB97M-V on a cluster": -0.7}, "spread_in_decades": 2.5}, {"celsius": 200, "log10_per_second": {"r²SCAN+rVV10": 3.2, "HSE06-D3(BJ)": 2.6, "rev-vdW-DF2": 4.1, "RPBE": null, "ωB97M-V on a cluster": 2.1}, "spread_in_decades": 2.0}, {"celsius": 300, "log10_per_second": {"r²SCAN+rVV10": 4.9, "HSE06-D3(BJ)": 4.4, "rev-vdW-DF2": 5.6, "RPBE": null, "ωB97M-V on a cluster": 4.0}, "spread_in_decades": 1.6}, {"celsius": 400, "log10_per_second": {"r²SCAN+rVV10": 6.0, "HSE06-D3(BJ)": 5.6, "rev-vdW-DF2": 6.6, "RPBE": null, "ωB97M-V on a cluster": 5.3}, "spread_in_decades": 1.3}]}, {"of": "Backwards from intermediate 1 over saddle 1. The molecule can desorb instead, so this doesn't rank gases by how readily they react.", "rates": [{"celsius": 100, "log10_per_second": {"r²SCAN+rVV10": 10.9, "HSE06-D3(BJ)": 10.5, "rev-vdW-DF2": 11.7, "RPBE": null, "ωB97M-V on a cluster": 9.0}, "spread_in_decades": 2.7}, {"celsius": 200, "log10_per_second": {"r²SCAN+rVV10": 11.3, "HSE06-D3(BJ)": 11.0, "rev-vdW-DF2": 11.9, "RPBE": null, "ωB97M-V on a cluster": 9.8}, "spread_in_decades": 2.1}, {"celsius": 300, "log10_per_second": {"r²SCAN+rVV10": 11.6, "HSE06-D3(BJ)": 11.4, "rev-vdW-DF2": 12.1, "RPBE": null, "ωB97M-V on a cluster": 10.4}, "spread_in_decades": 1.7}, {"celsius": 400, "log10_per_second": {"r²SCAN+rVV10": 11.8, "HSE06-D3(BJ)": 11.6, "rev-vdW-DF2": 12.2, "RPBE": null, "ωB97M-V on a cluster": 10.7}, "spread_in_decades": 1.5}]}]}, "notes": ["Where two minima follow each other on the path, the saddle between them wasn't located. They can differ in conformation or in bonding.", "A separate search over sites and conformers found no product of this equation alone that lies more than 0.05 eV below this path's.", "HSE06-D3(BJ)'s exact exchange is on VASP's coarser grid (PRECFOCK = Fast). "], "states": {"about": "All of these are r²SCAN+rVV10's, unless a key names another method. An atom's number is its place in the cell, and a bonded neighbour is any atom within about 1.3 times the sum of the covalent radii, which at a saddle can be a mere contact. Energies count from the surface before the step, with any arriving gas far away. An imaginary wavenumber is from DFT's curvature along a direction that the optimiser's model gave, so its size is roughly a lower limit. Stiff vibrations are the harmonic ones above 1300 cm⁻¹, of the atoms around the reacting bonds alone. A slab's gap and edges are those of the whole thin slab at its k-points, surface states and underside included, so they aren't the material's own. Where a molecule has no bound empty level, its LUMO is a state of its box. The dipole is the whole cell's, and is positive where its positive end is on top. Bader's charges are from VASP's smooth valence density, in basins that critic2 found, and in tests lay up to 0.23 e from those of our DFT code (about 6% of Si's, and 10% of H's). ", "in_order": [{"state": "the surface before the step", "is": "a minimum", "lengths_Å": {"N134–H137": 1.01, "H137–N104": 3.8}, "stiff_vibrations_per_cm": [1527, 3393, 3502, 3603], "bonded_neighbours_Å": {"N104": "H128 1.02, Si68 1.71, Si91 1.71", "N134": "H140 1.01, H137 1.01, Si86 1.73", "H137": "N134 1.01"}, "bader_charges_e": {"N104": -2.02, "N134": -1.67, "H137": 0.43}, "gap_eV": {"r²SCAN+rVV10": 3.7, "HSE06-D3(BJ)": 4.14}, "band_edges_from_the_vacuum_eV": {"r²SCAN+rVV10": {"highest_filled": -4.24, "lowest_empty": -0.54}, "HSE06-D3(BJ)": {"highest_filled": -4.86, "lowest_empty": -0.72}}, "dipole_e_Å": 0.75}, {"state": "the arriving gas", "is": "a molecule of TiBr₄", "lengths_Å": {"Ti160–Br162": 2.32}, "bonded_neighbours_Å": {"Ti160": "Br162 2.32, Br163 2.32, Br161 2.32, Br164 2.32", "Br162": "Ti160 2.32"}, "bader_charges_e": {"Ti160": 1.85, "Br162": -0.46}, "homo_lumo_gap_eV": {"r²SCAN+rVV10": 3.41, "HSE06-D3(BJ)": 4.31}}, {"state": "the path's start", "is": "a minimum", "energy_eV": -0.89, "lengths_Å": {"Ti160–N134": 2.09, "N134–H137": 1.05, "Ti160–Br162": 2.43, "H137–Br162": 3.76, "H137–N104": 1.83}, "stiff_vibrations_per_cm": [1557, 2936, 3251, 3297], "bonded_neighbours_Å": {"N104": "H128 1.03, Si68 1.72, Si91 1.73", "N134": "H140 1.03, H137 1.05, Si86 1.81, Ti160 2.09", "H137": "N134 1.05", "Ti160": "N134 2.09, Br163 2.39, Br164 2.39, Br162 2.43, Br161 2.48", "Br162": "Ti160 2.43"}, "bader_charges_e": {"N104": -1.99, "N134": -1.68, "H137": 0.51, "Ti160": 1.95, "Br162": -0.53, "sum over the atoms from the gas": -0.19}, "gap_eV": {"r²SCAN+rVV10": 1.1, "HSE06-D3(BJ)": 2.13}, "dipole_e_Å": -0.34}, {"state": "saddle 1", "is": "a saddle", "energy_eV": -0.71, "lengths_Å": {"Ti160–N134": 1.99, "N134–H137": 1.3, "Ti160–Br162": 2.44, "H137–Br162": 4.13, "H137–N104": 1.32}, "angles_deg": {"H137–N134–Ti160": 115, "Br162–Ti160–N134": 95}, "imaginary_wavenumber_per_cm": 1069, "stiff_vibrations_per_cm": [1494, 1604, 3125, 3253], "bonded_neighbours_Å": {"N104": "H128 1.04, H137 1.32, Si68 1.77, Si91 1.78", "N134": "H140 1.03, H137 1.30, Si86 1.78, Ti160 1.99", "H137": "N134 1.30, N104 1.32", "Ti160": "N134 1.99, Br163 2.41, Br164 2.42, Br162 2.44, Br161 2.50", "Br162": "Ti160 2.44"}, "bader_charges_e": {"N104": -1.91, "N134": -1.68, "H137": 0.49, "Ti160": 1.97, "Br162": -0.55}, "gap_eV": {"r²SCAN+rVV10": 1.56, "HSE06-D3(BJ)": 2.59}, "dipole_e_Å": -0.65}, {"state": "intermediate 1", "is": "a minimum", "energy_eV": -0.95, "lengths_Å": {"Ti160–N134": 1.91, "N134–H137": 1.85, "Ti160–Br162": 2.45, "H137–Br162": 4.47, "H137–N104": 1.05}, "stiff_vibrations_per_cm": [1600, 2933, 2980, 3364], "bonded_neighbours_Å": {"N104": "H137 1.05, H128 1.05, Si68 1.81, Si91 1.83", "N134": "H140 1.03, Si86 1.74, Ti160 1.91", "H137": "N104 1.05", "Ti160": "N134 1.91, Br164 2.44, Br163 2.44, Br162 2.45, Br161 2.52", "Br162": "Ti160 2.45"}, "bader_charges_e": {"N104": -1.84, "N134": -1.7, "H137": 0.51, "Ti160": 1.97, "Br162": -0.56}, "gap_eV": {"r²SCAN+rVV10": 2.02, "HSE06-D3(BJ)": 3.09}, "dipole_e_Å": -0.94}, {"state": "intermediate 2", "is": "a minimum", "energy_eV": -0.94, "lengths_Å": {"Ti160–N134": 1.9, "N134–H137": 1.85, "Ti160–Br162": 2.42, "H137–Br162": 4.19, "H137–N104": 1.05}}, {"state": "saddle 2", "is": "a saddle", "energy_eV": -0.06, "lengths_Å": {"Ti160–N134": 1.88, "N134–H137": 1.86, "Ti160–Br162": 3.81, "H137–Br162": 4.49, "H137–N104": 1.04}, "angles_deg": {"H137–N134–Ti160": 112, "Br162–Ti160–N134": 106}, "stiff_vibrations_per_cm": [1600, 2970, 3064, 3341], "bonded_neighbours_Å": {"N104": "H137 1.04, H128 1.05, Si68 1.81, Si91 1.83", "N134": "H140 1.03, Si86 1.76, Ti160 1.88", "H137": "N104 1.04", "Ti160": "N134 1.88, Br164 2.34, Br163 2.37, Br161 2.38", "Br162": "none"}, "bader_charges_e": {"N104": -1.85, "N134": -1.66, "H137": 0.51, "Ti160": 1.93, "Br162": -0.76}, "gap_eV": {"r²SCAN+rVV10": 1.06, "HSE06-D3(BJ)": 1.9}, "dipole_e_Å": -0.95}, {"state": "the path's end", "is": "a minimum", "energy_eV": -0.19, "lengths_Å": {"Ti160–N134": 1.86, "N134–H137": 1.9, "Ti160–Br162": 4.8, "H137–Br162": 4.92, "H137–N104": 1.04}, "stiff_vibrations_per_cm": [1600, 2971, 3141, 3302], "bonded_neighbours_Å": {"N104": "H137 1.04, H128 1.05, Si68 1.82, Si91 1.84", "N134": "H140 1.03, Si86 1.76, Ti160 1.86", "H137": "N104 1.04", "Ti160": "N134 1.86, Br164 2.32, Br163 2.34, Br161 2.36", "Br162": "none"}, "bader_charges_e": {"N104": -1.84, "N134": -1.66, "H137": 0.51, "Ti160": 1.92, "Br162": -0.79}, "gap_eV": {"r²SCAN+rVV10": 0.86, "HSE06-D3(BJ)": 1.73}, "dipole_e_Å": -0.87}, {"state": "the surface after the step", "is": "a minimum", "lengths_Å": {"Ti160–N134": 1.8}, "stiff_vibrations_per_cm": [2548, 3245], "bonded_neighbours_Å": {"N104": "H128 1.03, Si68 1.73, Si91 1.74", "N134": "H140 1.08, Si86 1.76, Ti160 1.80", "Ti160": "N134 1.80, Br163 2.36, Br164 2.37, Br161 2.37"}, "bader_charges_e": {"N104": -1.98, "N134": -1.66, "Ti160": 1.92}, "gap_eV": {"r²SCAN+rVV10": 1.42, "HSE06-D3(BJ)": 2.44}, "band_edges_from_the_vacuum_eV": {"r²SCAN+rVV10": {"highest_filled": -5.16, "lowest_empty": -3.73}, "HSE06-D3(BJ)": {"highest_filled": -5.74, "lowest_empty": -3.29}}, "dipole_e_Å": -0.01}, {"state": "the leaving gas", "is": "a molecule of HBr", "lengths_Å": {"H137–Br162": 1.42}, "stiff_vibrations_per_cm": [2647], "bonded_neighbours_Å": {"H137": "Br162 1.42", "Br162": "H137 1.42"}, "bader_charges_e": {"H137": 0.12, "Br162": -0.12}, "homo_lumo_gap_eV": {"r²SCAN+rVV10": 6.78, "HSE06-D3(BJ)": 7.31}}]}, "structures": {"about": "Positions in Å of the reacting groups and the atoms that hold them, with the vacuum along +z. The slab is periodic in its plane, so two bonded atoms may be printed a cell apart. The minima and saddles are r²SCAN+rVV10's.", "the path's start": "Si68 2.68 7.40 11.54; Si86 1.53 9.85 12.99; Si91 1.14 5.16 13.02; N104 2.20 6.53 12.95; H128 3.01 6.37 13.56; N134 2.13 8.89 14.39; H137 1.88 7.90 14.13; H140 3.14 8.91 14.21; Ti160 2.11 8.93 16.48; Br161 4.28 7.73 16.32; Br162 -0.02 10.09 16.52; Br163 1.16 7.05 17.59; Br164 3.18 10.75 17.61", "saddle 1": "Si68 2.69 7.41 11.52; Si86 1.53 9.82 13.01; Si91 1.12 5.16 13.03; N104 2.20 6.58 13.01; H128 3.05 6.30 13.52; N134 2.11 8.78 14.33; H137 1.96 7.61 13.79; H140 3.13 8.84 14.20; Ti160 2.10 8.81 16.33; Br161 4.31 7.65 16.33; Br162 -0.03 9.99 16.53; Br163 1.13 6.86 17.37; Br164 3.20 10.72 17.35", "saddle 2": "Si68 2.70 7.42 11.51; Si86 1.53 9.84 13.01; Si91 1.08 5.06 13.02; N104 2.16 6.54 13.00; H128 3.01 6.28 13.56; N134 1.94 8.90 14.44; H137 1.71 7.25 13.60; H140 2.96 8.73 14.42; Ti160 1.61 8.80 16.29; Br161 3.44 10.07 17.10; Br162 -1.53 6.68 16.65; Br163 2.25 6.64 17.01; Br164 -0.22 10.14 16.89", "the path's end": "Si68 2.70 7.42 11.50; Si86 1.55 9.85 13.00; Si91 1.07 5.07 13.03; N104 2.16 6.54 13.00; H128 3.01 6.28 13.55; N134 2.08 8.94 14.41; H137 1.72 7.25 13.61; H140 3.10 8.79 14.29; Ti160 1.89 8.89 16.27; Br161 3.75 10.07 17.11; Br162 -2.11 6.24 16.52; Br163 2.07 6.67 17.00; Br164 -0.10 9.91 16.88"}, "notes_on_the_results": {"doubts": ["Off the path, the search met a minimum at -1.27 eV in r²SCAN+rVV10, in which bonds have already changed (H137–N143 formed, and N134–H137 parted). So there may be an easier way, and no value counts from it."]}, "run_times": ["search for the step's paths with the learned potential PET-MAD and D3(BJ) (164 atoms): 13,980 s on 16 vCPUs (AMD EPYC).", "first guesses at the step's saddles with the learned potential PET-MAD and D3(BJ) (164 atoms): 939 s on 16 vCPUs (AMD EPYC).", "searches for saddles and their ends with a learned potential, and not DFT, 3 runs (164 atoms): 26 to 342 s each on one shared H100.", "relaxations with a learned potential, and not DFT, 2 runs (162 to 164 atoms): 15 to 16 s each on one shared H100.", "checks of the proposed structures with the learned potential PET-MAD and D3(BJ), 2 runs (164 atoms): 44 to 483 s each on 8 vCPUs (AMD EPYC).", "search for the lowest product with the learned potential PET-MAD and D3(BJ) (164 atoms): 804 s on 16 vCPUs (AMD EPYC).", "single points of a molecule or a capped cluster in HSE06-D3(BJ), ωB97M-V, r²SCAN+rVV10, in a triple-zeta basis, in PySCF, 3 runs (2 to 24 atoms): 8 to 199 s each on 8 vCPUs (Intel Xeon).", "single points of a molecule or a capped cluster in HSE06-D3(BJ), ωB97M-V, r²SCAN+rVV10, in a triple-zeta basis, in PySCF, 6 runs (29 atoms): 294 to 829 s each on 32 vCPUs (AMD EPYC, Intel Xeon).", "single points of a molecule or a capped cluster in HSE06-D3(BJ), ωB97M-V, r²SCAN+rVV10, in a triple-zeta basis, in PySCF (27 atoms): 342 s on 16 vCPUs (Intel Xeon)."]}